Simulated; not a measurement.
{"formula": "MnZrBr6", "space_group": "P-31c", "property": "effective masses", "method": {"name": "r²SCAN+U+rVV10 without spin–orbit coupling or phonons, as the bare bands' conductivity masses, averaged over each edge's carriers at 300 K", "program": "The DFT code and BoltzTraP2 26.3.1"}, "notes": ["A carrier's mass is the harmonic mean over directions.", "The distance to the next band is the least at one k-point, among the states within 0.1 eV of the edge.", "The moments are held in their order, which a real crystal may have lost at 300 K. Another order, even of nearly the same energy, can halve or double a heavy mass.", "These masses can depend strongly on the U, and with the same U two codes differed by a quarter in one of our tests. Real carriers in such a crystal may hop as small polarons, which are left out.", "Coordinates of k are in the reciprocal axes of the conventional cell.", "The remaining notes are on the crystal's structure and ground state.", "In our tests on five chlorides and bromides, the gap in r²SCAN with a U was up to 1.5 eV too narrow.", "r²SCAN+U+rVV10 can choose the wrong magnetic order, or give one to a crystal that really has none."], "caution": "Some of these results are doubtful; see the notes after them.", "structure": {"cell": {"a": 6.669, "c": 12.454}, "sites": [["Mn", "2a", 0, 0, 0.25], ["Zr", "2c", "1/3", "2/3", 0.25], ["Br", "12i", 0.0175, 0.3394, 0.1272]], "relaxed_in": "r²SCAN+U+rVV10 (U = 1.7 eV on Mn)", "starting_structure": "a calculated one, made by putting other elements into a structure from the Materials Project or the Crystallography Open Database and relaxing it with the learned potential PET-OMat"}, "values": {"electron_mass_mₑ": 4.6, "electron_masses_by_direction_mₑ": {"in the ab plane": 3.3, "along c": 24}, "electron_density_of_states_mass_mₑ": 9.7, "effective_density_of_conduction_states_at_300_K_per_cm3": 7.6e+20, "conduction_bottom_at": "M", "distance_to_the_next_conduction_band_of_its_spin_eV": 0.01, "hole_mass_mₑ": 8.8, "hole_masses_by_direction_mₑ": {"in the ab plane": 6.3, "along c": 46}, "hole_density_of_states_mass_mₑ": 15, "effective_density_of_valence_states_at_300_K_per_cm3": 1.5e+21, "valence_top_at": "near k = (0.15, 0.15, 0.18)", "distance_to_the_next_valence_band_of_its_spin_eV": 0.0}, "ground_state": {"method": "r²SCAN+U+rVV10", "program": "dft", "energy_above_hull_meV_per_atom": 0, "magnetic_order": "antiferromagnetic"}, "notes_on_the_results": {"on_the_method": {"known_error": "We have no test on magnets or on bands as narrow as its electrons' and holes', whose masses depend strongly on the functional and the U, and whose real carriers often hop as small polarons."}}, "run_times": {"this_property": ["r²SCAN+U+rVV10 single point with band energies, 5 runs (16 atoms, 108 k-points, spin-polarised): from 17 s (bands at 1 k-point) to 3.6 min (bands at 320 k-points) on 16 vCPUs, summing to 7.2 min.", "BoltzTraP2, band interpolation and Boltzmann transport (16 atoms, 18 bands, 105 irreducible k-points): 5 s on 4 vCPUs (AMD EPYC).", "Together these used 1.9 vCPU-hours."]}}